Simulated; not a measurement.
{"formula": "Ba2ScSbO6", "space_group": "Fm-3m", "property": "point defect", "of": {"defect": "Sb vacancy"}, "method": {"name": "HSE06 supercell at one k-point, with the atoms held where r²SCAN left them after a search in PBEsol, and corrected for its size, with a higher spin's energy counted from its closed shell's by a second code", "program": "VASP 6.6.1, with our DFT code for the band gap and the permittivities, our DFT code for the energy of a higher spin against its closed shell, and pydefect 0.10.1 for the correction", "known_error": "This sort of defect wasn't checked systematically, but donors' levels deeper than 0.1 eV were 0.3 eV from measured ones on average, and anion vacancies' 0.5 eV. None of those checks against measurement had a state whose energy was counted from its closed shell's by a second code, as one is here."}, "notes": ["The remaining notes are on the crystal's structure and ground state.", "The gap in r²SCAN is typically 20 to 30% too narrow, by our tests."], "caution": "Some of these results are doubtful; see the notes after them.", "structure": {"cell": {"a": 8.221}, "sites": [["Ba", "8c", 0.25, 0.25, 0.25], ["Sc", "4a", 0, 0, 0], ["Sb", "4b", 0.5, 0.5, 0.5], ["O", "24e", 0.257, 0, 0]], "relaxed_in": "r²SCAN", "starting_structure": "a calculated one from the Materials Cloud three-dimensional crystals database, as copied in the data set Massive Atomic Diversity"}, "values": {"host_band_gap_eV": 5.34, "stable_charges": null, "transition_levels": [{"charges": "+3/+2", "above_valence_band_eV": 0.88, "below_conduction_band_eV": 4.46}, {"charges": "+2/-1", "above_valence_band_eV": 1.41, "below_conduction_band_eV": 3.93}, {"charges": "-1/-5", "above_valence_band_eV": null, "below_conduction_band_eV": null}]}, "ground_state": {"method": "r²SCAN", "program": "our DFT code", "energy_above_hull_meV_per_atom": 0, "magnetic_order": "none"}, "notes_on_the_results": {"notes": ["Charges from +3 to −5 were calculated, in a supercell of 60 atoms whose images lie 10.1 Å apart. There, at one mean-value k-point, away from Γ, VASP relaxed 60 defect structures with PBEsol, and then, with r²SCAN, the best at each charge that the defect held. A relaxation stops, often at its first step in the second functional, once it is predicted to gain under 4 meV more in the first or 8 meV in the second, and that gain is counted. One that runs out of steps may have up to 50 meV left. The size correction (after Kumagai and Oba) uses a static permittivity of 20.", "VASP then ran HSE06 on ten of the defect's structures and on the perfect cell, with the atoms held. Those are the states that were stable in r²SCAN or might become so, and the hybrid hasn't tested any other charge. The valence-band top is the perfect cell's highest level, moved by r²SCAN's step from its k-point to the true top, and the gap of 5.3 eV is HSE06's by our DFT code. These values leave out spin–orbit coupling, which hardly changes the ground state's gap.", "A hybrid can put a charge's structures and spins in another order than r²SCAN does, and tends to favour bonds between anions. So any other one that r²SCAN had relaxed was to be repeated too, if by r²SCAN's differences of energy it would come within 0.2 eV of being stable in HSE06, or within 0.8 eV where it has more such bonds than r²SCAN's choice. That added one run, at a charge of +2, but that changes none of the stable states.", "The level (+3/+2) lies 0.88 eV above the valence-band top and 4.46 eV below the conduction-band bottom. (+2/−1) lies 1.41 eV above the valence-band top and 3.93 eV below the conduction-band bottom. It takes more than one electron at once (negative U), and there the charge +1 lies 0.52 eV higher and 0 lies 0.09 eV higher.", "At a charge of −5, its 6 nearest O (at first 2.00 Å away) move about 0.25 Å outwards. At a charge of −1, one O atom nearby moves 1.7 Å towards the site, and then has 2 O at 1.47 Å. At a charge of +2, with one unpaired electron and 81% of the atoms' spin on two O, one O atom nearby moves 1.6 Å, and then has 2 O at 1.44 Å, while one other O atom moves 1.4 Å, and 5 atoms have between them formed 3 O–O bonds of 1.40 to 1.45 Å. At a charge of +3, with two unpaired electrons and 77% of the atoms' spin on three O, one O atom nearby moves 1.6 Å, and then has 2 O at 1.42 Å, while one other O atom moves 1.5 Å, and 5 atoms have between them formed 3 O–O bonds of 1.33 to 1.43 Å.", "Where a closed shell's last filled and first empty orbitals lay close in energy and were at least partly localised, our DFT code relaxed it in r²SCAN both without spin and as a triplet. For the charge of +3, where they lay 0.37 eV apart, the triplet was then relaxed in VASP too, and there it lies 0.37 eV lower than the closed shell, and so takes its place. Our DFT code then ran HSE06 on both spins, each held at its own structure in r²SCAN. The higher spin's energy is VASP's for the closed shell plus our DFT code's difference, and its atoms' spins are our DFT code's, by Hirshfeld's partition. In HSE06 the triplet at +3 is 0.68 eV lower than the closed shell, and takes its place. No state with opposed spins and no net moment was sought.", "At a charge of +2, HSE06 leaves a force of 2.1 eV/Å, net of any in the perfect cell, on an atom, so that state might gain up to some tenths of an eV by relaxing.", "Where this defect's charge is +3, +2 or +1, an atom has left its site, or a carrier lies some way off, so the defect has no clear centre. The size correction's point charge is then put at whichever of several places, among the defect's parts, makes the correction largest. One point charge describes so extended a defect only roughly, so those energies and their levels are less sure.", "At a charge of −1 at least one starting structure didn't settle, or rearranged the whole cell, and is left out. At a charge of −3 or above, the vacancy's holes can bond the anions around it in many ways. So further starting structures brought those anions together, or moved one towards the empty site. The most promising new structures, if any, were also relaxed in r²SCAN, and count where it finds them clearly lower. A still lower one isn't ruled out. At a charge of −5 the correction for the cell's size is 4.6 eV. It takes the charge as a point, and hasn't been tested here at so high a charge, so what rests on that state is less sure than usual.", "Each charge's spin was chosen at a k-point that splits degenerate levels, and in PBEsol unless another came close there or a triplet was run as above, so a higher one may be the true one. Only the nearest neighbours are listed, so longer bonds may be left out.", "The study in r²SCAN has these doubts, which the hybrid hasn't tested. With the Fermi level at the conduction-band bottom, Sc on Sb's site and a distant vacancy of Sc together may cost less, so there this vacancy may turn into such a pair.", "HSE06 often makes so wide a gap too narrow, by a few tenths of an eV or, in the widest, by over 2 eV, so levels may lie further from one edge or both than is given, and one just inside the true gap may be missed.", "Separate calculations, on this crystal or similar ones, suggest that, at a charge of −2, −3, −4 or −5, the vacancy may have a lower structure than this search found, in which an atom of another element has left its own site for the empty one. So the values that this is estimated to change most aren't given, and others may be off by some tenths of an eV. The other values and notes are for the structures that were found, which may persist behind a barrier that wasn't calculated."]}, "run_times": {"this_property": ["Our DFT code, HSE06 single point (10 atoms, 4×4×4 k-mesh): 12 s on 16 vCPUs (Intel Xeon).", "Our DFT code, r²SCAN single point with band energies (10 atoms, 5×5×5 k-mesh, bands at 4 k-points): 8 s on 4 vCPUs (Intel Xeon).", "Our DFT code, r²SCAN DFPT Γ-point phonons, permittivity and Born charges with their ground state (10 atoms, 4×4×4 k-mesh, further k-points of its own for the field's response): 37 s on 4 vCPUs (AMD EPYC).", "pydefect, finite-size charge corrections, 91 runs: 1 to 5 s each on 4 vCPUs, summing to 3.8 min.", "Our DFT code, r²SCAN relaxation of a supercell's atoms, to compare its spins, 2 runs (59 atoms, 1 k-point): 48 s (3 steps) and 3.2 min (spin-polarised, 6 steps) on 4 vCPUs (Intel Xeon).", "Our DFT code, HSE06 single point of a supercell, to compare its spins, 2 runs (59 atoms, 1 k-point): 3.9 min and 9.1 min (spin-polarised) on 4 vCPUs (Intel Xeon).", "Its runs, timed or not, include those on the perfect crystal, and the semilocal search for the defect's structures."]}}